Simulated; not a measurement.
{"formula": "WCr2Al", "space_group": "Imm2", "property": "magnetic ground state among collinear orders", "method": {"name": "r²SCAN", "program": "dft", "known_error": "On metals of V to Ni other than oxides and halides in our tests, it told rightly whether a magnet has a net moment or is an antiferromagnet in 82 of 96, made strong magnets' net moments 14% too large on average, and gave moments to 13 of 22 that have no magnetic order. Its competing phases and elements may have used any of our builds. Put on one zero, their energies agreed within 0.13 meV per atom in nine of ten, but about one magnetic run in fifty ended in another state."}, "notes": ["The moments are spins alone, and a site's is that within a sphere whose radius is about 0.4 of its atom's shortest bond.", "A label such as Cr1 counts that element's sites, in the structure's order.", "The values with spin–orbit coupling rest on a further run, with no atom moved and the spins started along c. All the others leave it out.", "r²SCAN puts the magnetic metals Cr, Fe and Co too low in energy beside many of their compounds, so one that has been made can seem unstable, most of all where that element is among its competing phases.", "Plain r²SCAN's moments in the antiferromagnetic metals that we tested were about right where the measured ones are large, but 1 to 2 μB too high where those are about 2 μB or less. Plain r²SCAN also gives moments, small or large, to many metals that have no magnetic order.", "The magnetic orders were compared without spin–orbit coupling, which is strong on W, and can change which is lowest."], "caution": "Some of these results are doubtful; see the notes after them.", "values": {"magnetic_order": "antiferromagnetic", "kind_of_order_is_decided_in_this_method": true, "net_moment_μB_per_formula_unit": 0.0, "site_moments_μB": {"W": [0.73, -0.73], "Cr1": [1.79, -1.79], "Cr2": [2.08, -2.08]}, "with_spin_orbit": {"sizes_of_spin_moments_μB": {"W": 0.71, "Cr": {"from": 1.78, "to": 2.08}}}, "without_it_on_the_same_k_points": {"sizes_of_spin_moments_μB": {"W": 0.73, "Cr": {"from": 1.79, "to": 2.08}}}, "list_of_orders": [{"order": "the ground state's order (spins opposed in all of the Cr1–Cr2 pairs at 2.57 Å, none at 3.04 Å and none of the Cr2–Cr2 pairs at 3.08 Å)", "energy_meV_per_magnetic_atom": -203}, {"order": "spins opposed in all of the Cr1–Cr2 pairs at 2.57 Å, all at 3.04 Å and none of the Cr2–Cr2 pairs at 3.08 Å (0.7 to 1.7 μB on Cr)", "energy_meV_per_magnetic_atom": 0}, {"order": "spins opposed in all of the Cr2–Cr2 pairs at 3.08 Å (1.6 μB on only half of the Cr)", "energy_meV_per_magnetic_atom": 36}]}, "structure": {"cell": {"a": 3.085, "b": 4.219, "c": 8.476}, "sites": [["W", "2a", 0, 0, 0], ["Cr", "2a", 0, 0, 0.4823], ["Cr", "2b", 0, 0.5, 0.7399], ["Al", "2b", 0, 0.5, 0.2364]], "relaxed_in": "r²SCAN", "starting_structure": "a calculated one from the Alexandria database"}, "ground_state": {"method": "r²SCAN", "program": "dft", "energy_above_hull_meV_per_atom": 110}, "notes_on_the_results": {"notes": ["By their coarse meshes of k-points, the list's energies can be several meV off.", "Another structure of this formula, one built by analogy with a form of Mn₂WAl, in space group Fm-3m, lies 48 meV per atom below the crystal.", "Spins are opposed in all of the Cr1–Cr2 pairs at 2.57 Å and in none at 3.04 Å. The spins form alternating (100) layers, 1.5 Å apart.", "This is the lowest state found from 21 collinear starts. The list's distances and energies, per Cr, are from rougher runs with fewer k-points, on one structure close to the final one. With the two compared states relaxed and with the full k-points, this state lies 154 meV per Cr below the state that parallel spins led to. Some spins of a parallel start turned over by themselves, so there is no relaxed parallel state to compare with."]}}